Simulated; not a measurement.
{"formula": "Mg2AuAlSe4", "space_group": "I-42m", "property": "effective masses", "method": {"name": "r²SCAN+rVV10 without spin–orbit coupling or phonons, as the bare bands' conductivity masses, averaged over each edge's carriers at 300 K", "program": "The DFT code and BoltzTraP2 26.3.1", "known_error": "In our tests against HSE06 with spin–orbit coupling, r²SCAN's mean masses were 8% off for the electrons of 12 semiconductors and 13% off for the holes of nine, which were mostly too light."}, "notes": ["A carrier's mass is the harmonic mean over directions.", "The distance to the next band is the least at one k-point, among the states within 0.1 eV of the edge.", "Spin–orbit coupling on its heavy atoms can change the masses markedly.", "Coordinates of k are in the reciprocal axes of the conventional cell.", "The remaining notes are on the crystal's structure and ground state.", "The gap in r²SCAN+rVV10 is typically 20 to 30% too narrow, by our tests."], "values": {"electron_mass_mₑ": 0.18, "electron_masses_by_direction_mₑ": {"in the ab plane": 0.18, "along c": 0.2}, "electron_density_of_states_mass_mₑ": 0.18, "effective_density_of_conduction_states_at_300_K_per_cm3": 1.9e+18, "conduction_bottom_at": "Γ", "distance_to_the_next_conduction_band_eV": 1.17, "hole_mass_mₑ": 2.5, "hole_masses_by_direction_mₑ": {"in the ab plane": 2.0, "along c": 6.3}, "hole_density_of_states_mass_mₑ": 6.1, "effective_density_of_valence_states_at_300_K_per_cm3": 3.8e+20, "valence_top_at": "near k = (0.6, 0, 0)", "distance_to_the_next_valence_band_eV": 0.12}, "structure": {"cell": {"a": 5.92, "c": 11.374}, "sites": [["Mg", "4d", 0, 0.5, 0.25], ["Au", "2a", 0, 0, 0], ["Al", "2b", 0, 0, 0.5], ["Se", "8i", 0.2324, 0.2324, 0.3783]], "relaxed_in": "r²SCAN+rVV10", "starting_structure": "a calculated one from the Alexandria database"}, "ground_state": {"method": "r²SCAN+rVV10", "program": "dft", "energy_above_hull_meV_per_atom": 74, "magnetic_order": "none"}, "run_times": {"this_property": ["r²SCAN+rVV10 single point with band energies, 2 runs (8 atoms, 75 k-points): 10 s (bands at 1 k-point) and 14 s (bands at 30 k-points) on 4 vCPUs (AMD EPYC).", "r²SCAN+rVV10 single point with band energies, 5 runs (8 atoms, 75 k-points): from 16 s (bands at 125 k-points) to 27 s (bands at 248 k-points) on 16 vCPUs (AMD EPYC), summing to 1.7 min.", "BoltzTraP2, band interpolation and Boltzmann transport (8 atoms, 4 bands, 551 irreducible k-points): 18 s on 4 vCPUs (AMD EPYC).", "Together these used 30 vCPU-minutes."]}}